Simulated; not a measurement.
{"formula": "SrIr2GaSi", "space_group": "P4/nmm", "property": "Mössbauer parameters", "of": {"nucleus": "193Ir"}, "method": {"name": "r²SCAN", "program": "dft", "known_error": "These runs use's own PAW data, which differ from the ground state's."}, "notes": ["Spin–orbit coupling is left out, which can move the gradients at and beside Ir. In our tests it moved some heavy elements' by next to nothing, and Bi's in Bi₂Se₃ by over half."], "structure": {"origin_choice": 2, "cell": {"a": 4.204, "c": 10.223}, "sites": [["Sr", "2c", 0.25, 0.25, 0.2497], ["Ir", "2a", 0.75, 0.25, 0], ["Ir", "2c", 0.25, 0.25, 0.6422], ["Ga", "2b", 0.75, 0.25, 0.5], ["Si", "2c", 0.25, 0.25, 0.8804]], "relaxed_in": "r²SCAN", "starting_structure": "a calculated one from the Open Quantum Materials Database"}, "values": {"sites": {"Ir1": {"isomer_shift_mm_per_s": 0.03, "quadrupole_splitting_mm_per_s": 2.61, "Vzz_1e21_V_per_m2": 16.9, "asymmetry": 0, "Vzz_axis": "along c"}, "Ir2": {"isomer_shift_mm_per_s": 1.28, "quadrupole_splitting_mm_per_s": -3.15, "Vzz_1e21_V_per_m2": -20.5, "asymmetry": 0, "Vzz_axis": "along c (towards a neighbouring Si)"}}, "mean_isomer_shift_mm_per_s": 0.65}, "ground_state": {"method": "r²SCAN", "program": "dft", "energy_above_hull_meV_per_atom": 4, "magnetic_order": "none"}, "notes_on_the_results": {"notes": ["The parameters are for atoms at rest. Velocities are for the γ ray of 73 keV. The splitting has the sign of eQVzz, for the ground level's tabulated quadrupole moment Q of +751 mb (Stone, IAEA, INDC(NDS)-0833, 2021). A site's number counts its element's sites in the structure's order.", "By Löwdin's projections in the DFT code, Ir1's d orbitals hold 8.11 electrons, and dxy + dx²−y² − (dxz + dyz)/2 − dz² is −0.28, with z along the axis of Vzz; Ir2's d orbitals hold 8.21 electrons, and dxy + dx²−y² − (dxz + dyz)/2 − dz² is +0.13, with z along the axis of Vzz. These counts move charge from anions to cations, so they compare only between sites with like neighbours, and to about 0.03 electron. A positive imbalance makes Vzz more positive, but uneven p orbitals, which aren't counted, often outweigh it.", "The isomer shift is against Ir metal, from the density at the nucleus by a straight line that is fitted to the measured shifts of 7 sites. So few sites make the known error itself unsure, and five of them are complex ions, which we calculated in salts of our own choice."]}, "run_times": {"this_property": ["r²SCAN single point with electric field gradients (10 atoms, 2,250 k-points): 34 s on 4 vCPUs (AMD EPYC).", "r²SCAN single point with electric field gradients on a coarser k-mesh as a check (10 atoms, 1,024 k-points): 59 s on 4 vCPUs (Intel Xeon).", "r²SCAN single point (10 atoms, 486 k-points): 20 s on 4 vCPUs (AMD EPYC).", "Together these used 7.5 vCPU-minutes."]}}